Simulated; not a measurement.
{"formula": "AgTa2F12", "space_group": "P-1", "property": "pair of antisites", "of": {"defect": "Ag and Ta on each other's sites", "charge": 0}, "method": {"name": "r²SCAN+rVV10 supercell, relaxed in a fixed cell", "program": "dft", "known_error": "It wasn't checked against measurement; in our tests larger cells changed it by up to 0.52 eV, and may change it by more where the two atoms aren't neighbours or leave their sites."}, "notes": ["Only the neutral defect was calculated, though in a crystal with a gap a charged one may cost less.", "The values leave out spin–orbit coupling.", "The remaining notes are on the crystal's structure and ground state.", "Without a U, the gap in r²SCAN+rVV10 of a compound with moments on an open d shell can be several times too narrow.", "r²SCAN+rVV10 can choose the wrong magnetic order, or give one to a crystal that really has none."], "caution": "Some of these results are doubtful; see the notes after them.", "structure": {"cell": {"a": 4.975, "b": 5.417, "c": 8.782, "alpha": 76.56, "beta": 88.6, "gamma": 65.64}, "sites": [["Ag", "1a", 0, 0, 0], ["Ta", "2i", 0.2335, 0.5262, 0.7218], ["F", "2i", 0.1669, 0.2461, 0.2743], ["F", "2i", 0.1995, 0.2797, 0.9253], ["F", "2i", 0.1799, 0.2804, 0.6237], ["F", "2i", 0.2893, 0.7417, 0.8663], ["F", "2i", 0.2972, 0.7504, 0.545], ["F", "2i", 0.3525, 0.6907, 0.2242]], "relaxed_in": "r²SCAN+rVV10", "starting_structure": "a measured one from the Crystallography Open Database"}, "values": {"energy_to_exchange_two_nearby_atoms_eV": null}, "ground_state": {"method": "r²SCAN+rVV10", "program": "dft", "energy_above_hull_meV_per_atom": 0, "magnetic_order": "ferromagnetic", "kind_of_order_is_decided_in_this_method": false}, "notes_on_the_results": {"notes": ["Those differ slightly, which adds to the error of any difference between the runs, and can by itself fail a check.", "Its energy isn't settled. Of the 29 atoms over 5.1 Å away, it moves 2 by more than the 0.5 Å that is allowed. The largest such move is F's 0.91 Å, so the supercell may be too small for it, or the crystal unstable. In a supercell of 90 atoms that repeats every 11.3 Å, the calculation gave 2.00 eV for the exchange of Ag–Ta (3.77 Å). The cell's net moment changed by −2.00 μB. A lone swap's energy in this crystal may be very different, so nothing here counts as a value. A learned potential (PET-OMat) gave DFT its first guess.", "The remaining notes are on the crystal's structure and ground state.", "Its volume ends 6% smaller than in the measured structure from which it began. The calculation leaves out thermal and zero-point expansion.", "The magnetic order is undecided, since the lowest states are too close to rank with confidence."]}, "run_times": {"this_property": ["The learned potential PET-OMat, relaxations of a supercell with an antisite pair (90 atoms, 3 defect positions): 4.6 min on 16 vCPUs (AMD EPYC).", "r²SCAN+rVV10 relaxation in a fixed cell (90 atoms, 8 k-points, spin-polarised, 7 steps): 18 min on 16 vCPUs (AMD EPYC).", "r²SCAN+rVV10 single point, 12 runs (spin-polarised): from 6 s (15 atoms, 48 k-points) to 1.7 min (90 atoms, 18 k-points) on 16 vCPUs (AMD EPYC), summing to 11 min.", "r²SCAN+rVV10 single point (90 atoms, 8 k-points, spin-polarised): 4.3 min on 16 vCPUs (AMD EPYC).", "r²SCAN+rVV10 relaxation in a fixed cell, 2 runs (90 atoms, 8 k-points, spin-polarised): 3.1 min (7 steps) and 3.1 min (9 steps) on 16 vCPUs (AMD EPYC).", "Together these used 12 vCPU-hours.", "Its runs, timed or not, include those on the perfect crystal."]}}